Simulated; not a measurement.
{"formula": "KYbW2O8", "space_group": "C2/c", "property": "effective masses", "method": {"name": "r²SCAN without spin–orbit coupling or phonons, as the bare bands' conductivity masses, averaged over each edge's carriers at 300 K", "program": "The DFT code and BoltzTraP2 26.3.1"}, "notes": ["A carrier's mass is the harmonic mean over directions.", "The distance to the next band is the least at one k-point, among the states within 0.1 eV of the edge.", "A density-of-states mass is that of one band with both spins which would hold as many carriers.", "Spin–orbit coupling on its heavy atoms can change the masses markedly.", "The moments are held in their order, which a real crystal may have lost at 300 K. Another order, even of nearly the same energy, can halve or double a heavy mass.", "Values are capped at 50 mₑ. A heavier mass is only rough, and the interpolation's noise can make it far too light.", "Coordinates of k are in the reciprocal axes of the conventional cell.", "The remaining notes are on the crystal's structure and ground state.", "r²SCAN binds trivalent Yb too weakly, by about 0.6 eV for each Yb atom beyond its usual error, and divalent YbCl₂ by 0.4, in our tests against measurement. It also puts Yb's filled 4f levels too high, which narrows the gap of a compound of divalent Yb or closes it.", "Beside the open 4f shell of trivalent Ce, Eu or Yb, the gap in r²SCAN usually opens at the 4f levels, and was 4 to 8 times too narrow in our tests on five oxides.", "With spin–orbit coupling a gap in r²SCAN is usually too narrow, so it needn't be nearer the real one than the gap without.", "r²SCAN can choose the wrong magnetic order, or give one to a crystal that really has none."], "caution": "Some of these results are doubtful; see the notes after them.", "structure": {"cell": {"a": 10.635, "b": 10.266, "c": 7.493, "beta": 130.8}, "sites": [["K", "4e", 0, 0.2011, 0.25], ["Yb", "4e", 0, 0.7729, 0.25], ["W", "8f", 0.1978, 0.4998, 0.2348], ["O", "8f", 0.0221, 0.3907, 0.9672], ["O", "8f", 0.1255, 0.0837, 0.689], ["O", "8f", 0.1917, 0.4243, 0.4439], ["O", "8f", 0.221, 0.1578, 0.123]], "relaxed_in": "r²SCAN", "starting_structure": "a measured one from the Crystallography Open Database"}, "values": {"electron_mass_mₑ": 44, "electron_masses_by_direction_mₑ": {"normal to the bc plane": 31, "along b": "over 50", "along c": "over 50"}, "electron_density_of_states_mass_mₑ": 15, "effective_density_of_conduction_states_at_300_K_per_cm3": 1.5e+21, "conduction_bottom_at": "near k = (0.16, 0, −0.17)", "distance_to_the_next_conduction_band_of_its_spin_eV": 0.0, "distance_to_the_conduction_bottom_of_the_other_spin_eV": 2.84, "hole_mass_mₑ": 7.8, "hole_masses_by_direction_mₑ": {"at 8° from the normal to the bc plane": 5.8, "along b": 9.0, "at 8° from c": 9.9}, "hole_density_of_states_mass_mₑ": 5.1, "effective_density_of_valence_states_at_300_K_per_cm3": 2.9e+20, "valence_top_at": "near k = (0.16, 0, −0.17)", "distance_to_the_next_valence_band_of_its_spin_eV": 0.0, "distance_to_the_valence_top_of_the_other_spin_eV": 0.25}, "ground_state": {"method": "r²SCAN", "program": "dft", "energy_above_hull_meV_per_atom": 0, "magnetic_order": "ferromagnetic", "kind_of_order_is_decided_in_this_method": false}, "notes_on_the_results": {"notes": ["Electrons, whose edge lies at a point near k = (0.16, 0, −0.17): 30.6 mₑ normal to the bc plane, 51 along b and 66 along c, with a harmonic mean of 44.3. Their density-of-states mass, that of one band with both spins which would hold as many carriers as all their valleys do, is 15.0 mₑ. At the edge's own wavevector, the next band of its spin lies 0.08 eV higher. Among the states within 0.1 eV of the edge, that vertical distance falls to zero. The other spin's edge lies about 2.84 eV higher.", "HSE06 puts the conduction bottom at zone-boundary point k = (0, 1, 0), so the electrons' masses may differ from these.", "HSE06 puts the valence top at zone-boundary point k = (0, 1, 0), so the holes' masses may differ from these.", "The gap of these bands, 0.92 eV, is well under HSE06's, 4.72, so their edges may be other states than the real ones, or have other shapes.", "The remaining notes are on the crystal's structure and ground state.", "The magnetic order is undecided, since the lowest states are too close to rank with confidence.", "The gap depends on the order: in r²SCAN and on the same k-points, another state, with opposed spins and no net moment, has a gap that is 0.08 eV wider.", "The magnetic order is in doubt, since the runs that ranked the orders may have filled the orbitals differently."], "on_the_method": {"known_error": "We have no test on magnets or on bands as narrow as its electrons' and holes', whose masses depend strongly on the functional, and whose real carriers often hop as small polarons."}}, "run_times": {"this_property": ["r²SCAN single point with band energies, 5 runs (24 atoms, 128 k-points, spin-polarised): from 5.8 min (bands at 55 k-points) to 6.4 min (bands at 320 k-points) on 16 vCPUs (AMD EPYC), summing to 30 min.", "BoltzTraP2, band interpolation and Boltzmann transport (24 atoms, 17 bands, 294 irreducible k-points): 8 s on 4 vCPUs (AMD EPYC).", "Together these used 8.1 vCPU-hours."]}}